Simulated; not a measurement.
{"formula": "RbCa(CO3)2", "space_group": "C2/c", "property": "relaxed structure and formation energy", "method": {"name": "r²SCAN", "program": "dft", "known_error": "On oxides and halides in our tests, it missed measured formation enthalpies by 0.07 eV per atom and volumes by 1% on average. Its competing phases and elements may have used any of our builds. Put on one zero, their energies agreed within 0.13 meV per atom in nine of ten, but about one magnetic run in fifty ended in another state."}, "notes": ["A learned potential took the relaxation's first steps, and DFT finished it. No distortion of lower symmetry was looked for, except any that an order of spins or orbitals brings, so the crystal may be unstable against one.", "The hull is built from a list of measured and predicted phases of these elements, in the same method. Most of those were relaxed by a learned potential and then loosely by DFT, which in a few left the potential's cell as it was.", "The states at the Fermi level are averaged over about 0.1 eV.", "A label such as O1 counts that element's sites, in the structure's order.", "The formation energy is relative to bcc Rb, fcc Ca, graphite and O₂ molecules.", "Our list of phases has no other structure of this formula, so none was compared.", "r²SCAN can give a metal moments that are too large, or that the real one lacks, and can choose the wrong order."], "caution": "Some of these results are doubtful; see the notes after them.", "values": {"formation_energy_eV_per_atom": -1.946, "energy_above_hull_meV_per_atom": 62, "cohesive_energy_eV_per_atom": 5.46, "band_gap_eV": 0.0, "states_at_fermi_level_per_eV_per_atom": 0.33, "unenhanced_sommerfeld_coefficient_mJ_per_K2_per_mol_of_atoms": 0.77, "density_g_per_cm3": 2.83, "volume_Å3_per_atom": 14.42, "magnetic_order": "ferromagnetic", "kind_of_order_is_decided_in_this_method": false, "net_moment_μB_per_formula_unit": 1.0, "dimensions_of_bonding": 3, "is_polar": false, "nearest_neighbours_Å": {"C–O": 1.27, "Ca–O": 2.34, "Rb–O": 2.86}, "neighbours": {"Rb": "10 O at 2.86 to 3.26 Å [2 more O at 3.78 Å]", "Ca": "8 O at 2.34 to 2.74 Å", "C": "3 O (2 at 1.27 and 1 at 1.29 Å)", "O1": "1 C at 1.29 Å, 2 Ca at 2.34 and 2.74 Å and 1 Rb at 2.94 Å", "O2": "1 C at 1.27 Å, 1 Ca at 2.38 Å and 2 Rb at 3.16 and 3.26 Å", "O3": "1 C at 1.27 Å, 1 Ca at 2.46 Å and 2 Rb at 2.86 and 2.98 Å"}, "shortest_distances_of_other_pairs_Å": {"Ca–C": 3.0, "Rb–C": 3.23}, "lowest_mixture_of_other_formulas": [{"formula": "CaCO3", "space_group": "R-3c", "share_of_atoms": 0.5, "formation_energy_eV_per_atom": -2.433, "structure_is_from": "the Materials Project"}, {"formula": "Rb2C2O5", "space_group": "P2_1", "share_of_atoms": 0.45, "formation_energy_eV_per_atom": -1.755, "structure_is_from": "our own calculations"}, {"formula": "O2", "space_group": "C2/m", "share_of_atoms": 0.05, "formation_energy_eV_per_atom": -0.028, "structure_is_from": "the Materials Project"}], "energy_above_that_mixture_meV_per_atom": 62}, "structure": {"cell": {"a": 8.745, "b": 9.929, "c": 7.152, "beta": 111.74}, "sites": [["Rb", "4e", 0, 0.124, 0.25], ["Ca", "4e", 0, 0.6072, 0.25], ["C", "8f", 0.2272, 0.3805, 0.2491], ["O", "8f", 0.0877, 0.3776, 0.1009], ["O", "8f", 0.1758, 0.2195, 0.7173], ["O", "8f", 0.2379, 0.0164, 0.637]], "relaxed_in": "r²SCAN", "before_relaxation": {"source": "a calculated one from the Alexandria database", "space_group": "C2/c", "cell": {"a": 8.84, "b": 10.177, "c": 7.357, "beta": 112.28}, "sites": [["Rb", "4e", 0, 0.124, 0.25], ["Ca", "4e", 0, 0.6139, 0.25], ["C", "8f", 0.2259, 0.3809, 0.2433], ["O", "8f", 0.0875, 0.3736, 0.0946], ["O", "8f", 0.1735, 0.2158, 0.7159], ["O", "8f", 0.2434, 0.015, 0.6491]]}}, "notes_on_the_results": {"notes": ["Through its 8 O, Ca shares edges with 2 Ca and 2 C, and corners with 4 C. Through its 3 O, C shares an edge with 1 Ca, and corners with 2 Ca. That count leaves out Rb.", "The magnetic order is undecided, since a rougher run with opposed spins, which are slight within the atomic spheres, ended near or below parallel spins and wasn't followed up.", "The crystal's carriers and moments are those of holes in its anions' p bands. A functional without exact exchange spreads such holes too far, and so can a hybrid on the same symmetric structure. A real crystal would probably trap them, on single anions or in bonds between two, and not be a magnetic metal."]}, "run_times": {"relaxation_and_ground_state": ["The learned potential PET-MAD, first guess at the structure, which DFT may not use (20 atoms): 15 s on 4 vCPUs (AMD EPYC).", "r²SCAN single point (20 atoms, 36 k-points, spin-polarised): 26 s on 4 vCPUs (Intel Xeon).", "r²SCAN single point, 13 runs (20 atoms): from 3 s (100 k-points, light settings) to 74 s (324 k-points) on 16 vCPUs, summing to 3.9 min.", "r²SCAN relaxation, 3 runs (20 atoms, 6 steps): from 22 s (144 k-points) to 40 s (324 k-points) on 16 vCPUs (Intel Xeon), summing to 91 s.", "r²SCAN single point with band energies, 2 runs (20 atoms, 324 k-points, spin-polarised): 42 s (bands at 22 k-points) and 73 s (bands at 222 k-points) on 16 vCPUs (Intel Xeon).", "Together these used 2.0 vCPU-hours."]}}